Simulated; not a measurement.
{"series": "Loss of an alkene from OtBu in M(OtBu)4, in the gas", "what_changes": "the central atom, M", "about": "These values are gathered from the members' own records, and the series may have further members that aren't given here. A pair of members is compared in the methods that have both. The methods disagree on it if two put it in opposite orders, each by more than any stated margin, and it's otherwise too close to tell if one is within that margin. Signs are counted likewise. A percentage is null where the mean size is within the margin. Agreement between methods doesn't show that they're right.", "quantities": [{"quantity": "the reaction's enthalpy at 298 K, in kJ/mol", "methods_and_checks": ["Single points, in Gaussian bases, on PBE0-D3(BJ) structures, with shared vibrational and spin–orbit terms. CCSD(T) is in a triple-zeta basis, with MP2's correction to quadruple zeta. A member may never have been made. The check that follows covers only the members that are marked as within it. On 16 measured enthalpies of reductive elimination (of H2, CH4, SiH4 or a halogen, mostly from groups 13 and 14), ωB97M-V is off by a mean of 11 kJ/mol (3.7%), and passes the marks that were set beforehand."], "members": [{"member": "Ti(OtBu)4", "ωB97M-V": 76.8, "PBE0-D3(BJ)": 82.1, "r²SCAN-D4": 78.9, "ωB97M(2)": 81.8}, {"member": "Zr(OtBu)4", "ωB97M-V": 73.6, "PBE0-D3(BJ)": 79.9, "r²SCAN-D4": 76.2, "ωB97M(2)": 78.4}, {"member": "Hf(OtBu)4", "ωB97M-V": 72.7, "PBE0-D3(BJ)": 78.1, "r²SCAN-D4": 74.5, "ωB97M(2)": 78.2}, {"member": "V(OtBu)4", "ωB97M-V": 80.5, "PBE0-D3(BJ)": 84.1, "r²SCAN-D4": 81.9, "ωB97M(2)": 86.2}, {"member": "Mo(OtBu)4", "note": "Without the double hybrid the functionals' values of the barrier still span 63 kJ/mol, and no CCSD(T) decides between them. The methods disagree on the spin of Mo(OtBu)4: the triplet is lower in PBE0-D3(BJ) and r²SCAN-D4. Every value is for the singlet. In ωB97M-V the singlet of Mo(OH)(OtBu)3 is only 12 kJ/mol higher, which is too little to be sure of its spin. Its own record has more doubts.", "ωB97M-V": 69.7, "PBE0-D3(BJ)": 64.6, "r²SCAN-D4": 65.5, "ωB97M(2)": 85.1}, {"member": "Si(OtBu)4", "ωB97M-V": 70.5, "PBE0-D3(BJ)": 70.9, "r²SCAN-D4": 67.4, "ωB97M(2)": 68.9}, {"member": "Ge(OtBu)4", "ωB97M-V": 69.4, "PBE0-D3(BJ)": 69.2, "r²SCAN-D4": 66.7, "ωB97M(2)": 69.3}, {"member": "Sn(OtBu)4", "ωB97M-V": 71.2, "PBE0-D3(BJ)": 72.3, "r²SCAN-D4": 69.8, "ωB97M(2)": 72.1}, {"member": "Pb(OtBu)4", "ωB97M-V": 74.7, "PBE0-D3(BJ)": 76.4, "r²SCAN-D4": 75.5, "ωB97M(2)": 77.4}], "agreement": {"margin": 4.0, "all methods": {"on_each_member's_sign": {"agree": 9, "disagree": 0}, "on_each_pair's_order": {"agree": 12, "disagree": 6, "too_close_to_tell": 18}}, "PBE0-D3(BJ) against ωB97M-V": {"on_each_member's_sign": {"agree": 9, "disagree": 0}, "on_each_pair's_order": {"agree": 15, "disagree": 0, "too_close_to_tell": 21}, "mean_difference": 2.06, "mean_absolute_difference_as_percent_of_the_mean_size": 4.4, "mean_absolute_difference_in_changes_between_members_as_percent_of_their_mean_size": 97.6}, "r²SCAN-D4 against ωB97M-V": {"on_each_member's_sign": {"agree": 9, "disagree": 0}, "on_each_pair's_order": {"agree": 16, "disagree": 0, "too_close_to_tell": 20}, "mean_difference": -0.3, "mean_absolute_difference_as_percent_of_the_mean_size": 3.0, "mean_absolute_difference_in_changes_between_members_as_percent_of_their_mean_size": 71.4}, "ωB97M(2) against ωB97M-V": {"on_each_member's_sign": {"agree": 9, "disagree": 0}, "on_each_pair's_order": {"agree": 12, "disagree": 1, "too_close_to_tell": 23}, "mean_difference": 4.26, "mean_absolute_difference_as_percent_of_the_mean_size": 6.3, "mean_absolute_difference_in_changes_between_members_as_percent_of_their_mean_size": 126.7}}}, {"quantity": "the saddle point's enthalpy over the separate reactants at 298 K, in kJ/mol", "methods_and_checks": ["Single points, in Gaussian bases, on PBE0-D3(BJ) structures, with shared vibrational and spin–orbit terms. CCSD(T) is in a triple-zeta basis, with MP2's correction to quadruple zeta. A member may never have been made. The check that follows covers only the members that are marked as within it. A check on 9 measured activation energies (of β-hydride elimination from alkyls of B, Al and Ga, and of the decay of SiH4, Si2H6 and GeH4) missed its marks, as only 5 gave a saddle in PBE0. With ωB97M-V added for such saddles, 9 of the same cases give one, and ωB97M-V is off by a mean of 10 kJ/mol (6.3%), and most on Si2H6, whose saddle lies under its products. Its changes between like molecules are 83% off, and too few are clear for a verdict."], "members": [{"member": "Ti(OtBu)4", "ωB97M-V": 221.8, "PBE0-D3(BJ)": 221.3, "r²SCAN-D4": 203.7, "ωB97M(2)": 220.2}, {"member": "Zr(OtBu)4", "ωB97M-V": 251.7, "PBE0-D3(BJ)": 245.9, "r²SCAN-D4": 226.4, "ωB97M(2)": 252.7}, {"member": "Hf(OtBu)4", "ωB97M-V": 251.5, "PBE0-D3(BJ)": 246.0, "r²SCAN-D4": 226.6, "ωB97M(2)": 252.1}, {"member": "V(OtBu)4", "note": "PBE0-D3(BJ) gave no saddle here that could be followed down to both sides, so for this barrier the structures and vibrations of the saddle and the reactants are ωB97M-V's.", "ωB97M-V": 224.6, "PBE0-D3(BJ)": 227.7, "r²SCAN-D4": 188.9, "ωB97M(2)": 223.7}, {"member": "Mo(OtBu)4", "note": "PBE0-D3(BJ) gave no saddle here that could be followed down to both sides, so for this barrier the structures and vibrations of the saddle and the reactants are ωB97M-V's. The saddle is a singlet, and leads to products of that spin or to their complex. Reaching the triplet product needs a change of spin, and a saddle in that spin may lie lower. Without the double hybrid the functionals' values of the barrier still span 63 kJ/mol, and no CCSD(T) decides between them. The methods disagree on the spin of Mo(OtBu)4: the triplet is lower in PBE0-D3(BJ) and r²SCAN-D4. Every value is for the singlet. The DFT code warned of the saddle in ωB97M-V (changed spin), so that method's value is less sure. The DFT code warned of the saddle in ωB97M(2) (changed spin), so that method's value is less sure. The DFT code warned of the saddle in r²SCAN-D4 (changed spin), so that method's value is less sure. Its own record has more doubts.", "ωB97M-V": 230.8, "PBE0-D3(BJ)": 209.6, "r²SCAN-D4": 167.8, "ωB97M(2)": 227.2}, {"member": "Si(OtBu)4", "ωB97M-V": 231.7, "PBE0-D3(BJ)": 224.9, "r²SCAN-D4": 208.9, "ωB97M(2)": 234.6}, {"member": "Ge(OtBu)4", "ωB97M-V": 229.6, "PBE0-D3(BJ)": 221.2, "r²SCAN-D4": 204.8, "ωB97M(2)": 230.6}, {"member": "Sn(OtBu)4", "ωB97M-V": 236.3, "PBE0-D3(BJ)": 226.7, "r²SCAN-D4": 211.1, "ωB97M(2)": 235.3}, {"member": "Pb(OtBu)4", "note": "PBE0-D3(BJ) gave no saddle here that could be followed down to both sides, so for this barrier the structures and vibrations of the saddle and the reactants are ωB97M-V's.", "ωB97M-V": 234.6, "PBE0-D3(BJ)": 223.5, "r²SCAN-D4": 209.4, "ωB97M(2)": 232.5}], "agreement": {"margin": 4.0, "all methods": {"on_each_member's_sign": {"agree": 9, "disagree": 0}, "on_each_pair's_order": {"agree": 17, "disagree": 5, "too_close_to_tell": 14}}, "PBE0-D3(BJ) against ωB97M-V": {"on_each_member's_sign": {"agree": 9, "disagree": 0}, "on_each_pair's_order": {"agree": 17, "disagree": 4, "too_close_to_tell": 15}, "mean_difference": -7.31, "mean_absolute_difference_as_percent_of_the_mean_size": 3.4, "mean_absolute_difference_in_changes_between_members_as_percent_of_their_mean_size": 64.3}, "r²SCAN-D4 against ωB97M-V": {"on_each_member's_sign": {"agree": 9, "disagree": 0}, "on_each_pair's_order": {"agree": 24, "disagree": 2, "too_close_to_tell": 10}, "mean_difference": -29.4, "mean_absolute_difference_as_percent_of_the_mean_size": 12.5, "mean_absolute_difference_in_changes_between_members_as_percent_of_their_mean_size": 101.0}, "ωB97M(2) against ωB97M-V": {"on_each_member's_sign": {"agree": 9, "disagree": 0}, "on_each_pair's_order": {"agree": 25, "disagree": 0, "too_close_to_tell": 11}, "mean_difference": -0.411, "mean_absolute_difference_as_percent_of_the_mean_size": 0.7, "mean_absolute_difference_in_changes_between_members_as_percent_of_their_mean_size": 19.4}}}]}